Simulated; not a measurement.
{"property": "formation energy and charge levels of a defect in a 2D semiconductor or insulator", "host": "monolayer GaS (GaSe type)", "formula": "GaS", "defect": "an interstitial of Ni inside the layer", "symbol": "Ni_i", "series": ["Interstitials in monolayer GaS, with what is put in changing", "Monolayers with Ni as an interstitial, with the host changing"], "method": "Plane-wave PAW DFT in our DFT code, on a free-standing monolayer that repeats only in its plane, with no symmetry and no vibrations. r²SCAN+rVV10 made 90 rough relaxations in a cell of 48 sites at one k-point, from different sites, remade bonds, random moves and net spins, and from the lowest neutral shapes among 120 relaxations in a learned potential. The search had no starts from the learned potential PET-MAD. In 3,051 other cases its starts gave a neutral form over 0.1 eV (4% of a typical gap) below the other first starts' in 1.0%, and such a form of another defect in 2.4%. That test covered only neutral states. r²SCAN+rVV10 relaxed the lowest few at each charge in the main cell of 144 sites at Γ, and HSE06, which has no dispersion here, relaxed the lowest few of those, and each charge's shape at the next. r²SCAN+rVV10 also tried HSE06's lowest. rev-vdW-DF2 relaxed only r²SCAN+rVV10's lowest, or failing that HSE06's. Each of these three functionals has its own lattice, which is held. Forces were brought under 0.025 eV/Å. The charges from −2 to +2 were tried. The screened hybrid is a single point on HSE06's structure. It is r²SCAN with a share of exact exchange that follows the sheet's calculated screening, from 15% at short range to 100% at long range. Spin–orbit coupling is only in the values that name it, which are single points with any moment along the normal. Each listed charge's lowest state in the main cell was tested by our DFT code's search for lower electronic states. A charged cell is corrected to a lone defect by our own form of the dielectric-slab correction (after Komsa and others, Phys. Rev. X 4, 031044), with r²SCAN+rVV10's static polarisabilities and the far atoms' potentials.", "lab_check_and_known_error": "This kind missed its lab check for levels, sites and ionisation energies, and passed it for the type of doping. The levels were measured by tunnelling in Mo and W dichalcogenides on substrates, while these sheets are free, and are themselves uncertain by 0.1 to 0.35 eV. With spin–orbit shifts added, HSE06's one-electron levels missed 21 measured depths by 0.30 eV on average (14% of the gap, against a mark of 10%), mostly by being shallower, and ordered 87% of clearly different pairs rightly. Its charge transition levels missed 12 by 0.29 eV (15%), the screened hybrid's by 0.27 (14%), and both ordered only 55% rightly. HSE06 had the measured type of doping in 24 of 26 cases, and the site, shape or spin in 10 of 14, some of them measured on thicker crystals, and two hosts' ionisation energies missed by 3% on average. Before doubtful measurements were set aside those were 25 of 29, 10 of 15 and, for three hosts, 6%. No formation energy was checked against a measurement. In r²SCAN+rVV10, and mostly in Mo and W dichalcogenides, a cell about twice as large moved formation energies and levels by 0.02 eV on average (under 1% of the mean energy or gap), though a shallow carrier's can move by 0.2. In that functional VASP repeated 49 formation energies to 0.02 eV on average (0.7% of their mean size), and 99 levels to under 0.01 eV (0.3% of the gap). In 59 cases from across this kind, a search with three times the starts found an HSE06 state that was over 0.1 eV lower (4% of a typical gap) at 10 of 195 charges, by up to 0.85 eV, though at none in a Mo or W dichalcogenide.", "definitions": "A defect counts as named while its guests stay near their sites and no other atom leaves its own by most of a bond. Other defects of the same atoms, such as swaps, weren't searched in full. Charge transition levels are thermodynamic, between the lowest shapes and spins found at each charge, and include the weakly screened energy of charging a sheet in vacuum. Of the band gaps, only the screened hybrid's and G₀W₀'s have that energy too, so a level just beyond another method's edge (a negative depth) can be inside a free sheet's gap. The screened hybrid's depths can be a few tenths of an eV too large, as its gap is mostly wider than G₀W₀'s and lacks spin–orbit coupling. A substrate or a dielectric would narrow the gap, and make donors and acceptors shallower. A carrier spreads over the cell if its mean weight on the outer half of the atoms is over 60% of that on all. A charge that is only such a carrier isn't counted, and a method that doesn't hold a charge has no value for its levels. A defect that is positive at mid-gap acts as a donor, and one that is negative as an acceptor, while a neutral one may still be a deep trap. There two charges are given where a level lies within 0.1 eV, and a neutral defect's spread carrier counts as given up. The screening length is 2π times the in-plane polarisability. One-electron levels are Kohn–Sham eigenvalues above that method's valence band, aligned by the far atoms with no charge correction. They're among the ten bands on either side of the last filled one, less those that spread over the cell. Without spin or spin–orbit coupling each holds two electrons. HSE06's solid reservoirs have r²SCAN+rVV10's cells, which are scaled to its own minimum unless they hold layers, chains or molecules. In a limit that is rich in one of the host's elements, the monolayer sets the other's, and no further compound is considered. A method in which the monolayer is unstable against its elements has no such limits. Heights count from the bent sheet, and nearest atoms are in Å from the defect's middle, with z along the normal. Moments are Hirshfeld's. A small v is a vacancy.", "notes": ["The functionals differ over magnetic metals, and HSE06 suits them least, so formation energies from metallic Ni are less sure, though the levels don't rest on that. In HSE06, r²SCAN+rVV10 and rev-vdW-DF2 that metal has 0.9, 0.7 and 0.6 μB, and a cohesion of 3.4, 4.8 and 4.9 eV an atom.", "In HSE06 the level to the charge +2 lies well inside the valence band, and isn't listed."], "host_values": {"lattice_constants_Å": {"HSE06": [3.598], "r²SCAN+rVV10": [3.577], "rev-vdW-DF2": [3.61]}, "bonds_in_HSE06_Å": {"Ga–S": [2.33], "Ga–Ga": [2.46]}, "band_gap_eV": {"HSE06": 3.24, "screened hybrid": 4.29, "r²SCAN+rVV10": 2.81, "rev-vdW-DF2": 2.43, "r²SCAN+rVV10 with spin–orbit coupling": 2.8, "G₀W₀ from r²SCAN, on HSE06's structure": 4.25}, "valence_band_from_the_vacuum_eV": {"HSE06": -6.78, "screened hybrid": -7.34, "r²SCAN+rVV10": -6.49, "rev-vdW-DF2": -6.45, "r²SCAN+rVV10 with spin–orbit coupling": -6.49}, "static_screening_length_in_r²SCAN+rVV10_Å": 32.8, "carriers_trapped_by_the_perfect_sheet": {"about": "In the same cells and methods, the sheet with no defect was searched for a pair of holes or of electrons that traps itself, from joined atoms and broken bonds, and in HSE06 for a single carrier, from a few distortions. A positive depth means that they are lower trapped than in the band, and a negative one that the state is metastable. No barrier to trapping was calculated, and none of this was checked against a measurement.", "states": [{"carriers": "two electrons", "structure_in_HSE06": "Of the host's atoms, these have drawn together: Ga–Ga from 4.36 to 2.71 Å. Of the host's atoms, these have drawn apart: Ga–S from 2.33 to 3.26 Å and Ga–S from 2.33 to 3.27 Å.", "transition": "(0/-2)", "below_the_conduction_band_eV": {"HSE06": -0.64, "screened hybrid": -0.13, "r²SCAN+rVV10": -0.77}}, {"carriers": "a hole", "structure_in_HSE06": "No bond is made or broken. The largest moment is 0.12 μB, on Ga.", "transition": "(+1/0)", "above_the_valence_band_eV": {"HSE06": -0.27, "screened hybrid": 0.25}}, {"carriers": "two holes", "structure_in_HSE06": "Of the host's atoms, these have drawn apart: Ga–Ga from 2.46 to 4.32 Å.", "transition": "(+2/0)", "above_the_valence_band_eV": {"HSE06": -0.43, "screened hybrid": 0.01, "r²SCAN+rVV10": -0.83}}]}, "formation_energy_eV_per_formula_unit": {"HSE06": -1.55, "r²SCAN+rVV10": -1.46, "rev-vdW-DF2": -1.28}}, "formation_energy_when_neutral_eV": {"from fcc Ni": {"HSE06": 0.83, "r²SCAN+rVV10": 0.98, "rev-vdW-DF2": 0.92}}, "energy_released_as_the_free_neutral_atom_joins_the_sheet_eV": {"HSE06": 2.54, "r²SCAN+rVV10": 3.86, "rev-vdW-DF2": 3.96}, "charge_with_the_Fermi_level_at_mid_gap": {"HSE06": "0", "screened hybrid": "0", "r²SCAN+rVV10": "0", "rev-vdW-DF2": "0"}, "charges_stable_within_the_gap": {"HSE06": [1, 0], "screened hybrid": [1, 0, -1]}, "charge_transition_levels": [{"transition": "(+1/0)", "from_the_vacuum_eV": {"HSE06": -5.46, "screened hybrid": -5.56, "r²SCAN+rVV10": -5.78, "rev-vdW-DF2": -6.0, "r²SCAN+rVV10 with spin–orbit coupling": -5.78}, "above_the_valence_band_eV": {"HSE06": 1.32, "screened hybrid": 1.78, "r²SCAN+rVV10": 0.71, "rev-vdW-DF2": 0.45, "r²SCAN+rVV10 with spin–orbit coupling": 0.71}, "below_the_conduction_band_eV": {"HSE06": 1.92, "screened hybrid": 2.52, "r²SCAN+rVV10": 2.09, "rev-vdW-DF2": 1.98, "r²SCAN+rVV10 with spin–orbit coupling": 2.09}}, {"transition": "(0/-1)", "from_the_vacuum_eV": {"HSE06": -3.47, "screened hybrid": -3.48, "r²SCAN+rVV10": -3.58, "rev-vdW-DF2": -3.85, "r²SCAN+rVV10 with spin–orbit coupling": -3.58}, "above_the_valence_band_eV": {"HSE06": 3.3, "screened hybrid": 3.86, "r²SCAN+rVV10": 2.91, "rev-vdW-DF2": 2.6, "r²SCAN+rVV10 with spin–orbit coupling": 2.91}, "below_the_conduction_band_eV": {"HSE06": -0.07, "screened hybrid": 0.44, "r²SCAN+rVV10": -0.11, "rev-vdW-DF2": -0.17, "r²SCAN+rVV10 with spin–orbit coupling": -0.11}}, {"transition": "(-1/-2)", "caution": "Some of these results are doubtful; see the notes after them.", "from_the_vacuum_eV": {"HSE06": -2.98, "screened hybrid": -2.96, "r²SCAN+rVV10": -3.01, "rev-vdW-DF2": -3.29, "r²SCAN+rVV10 with spin–orbit coupling": -3.01}, "above_the_valence_band_eV": {"HSE06": 3.79, "screened hybrid": 4.37, "r²SCAN+rVV10": 3.48, "rev-vdW-DF2": 3.16, "r²SCAN+rVV10 with spin–orbit coupling": 3.48}, "below_the_conduction_band_eV": {"HSE06": -0.56, "screened hybrid": -0.08, "r²SCAN+rVV10": -0.68, "rev-vdW-DF2": -0.73, "r²SCAN+rVV10 with spin–orbit coupling": -0.68}, "notes_on_the_results": {"caution": ["In HSE06 and the screened hybrid the perfect sheet's own level for trapped electrons is deeper than this one or within 0.2 eV of it, so in this step the defect holds them little better, if at all. At the charge -2 the same atoms were 0.6 eV lower as another defect, in HSE06, which isn't counted."]}}], "agreement_of_the_methods": "HSE06, r²SCAN+rVV10 and rev-vdW-DF2 agree on the sign of the formation energy from the elements, and span 0.15 eV, or 15% of the largest. HSE06, screened hybrid, r²SCAN+rVV10 and rev-vdW-DF2 agree on its charge at mid-gap. From the vacuum, the 4 functionals' (+1/0) levels span 0.54 eV, or 17% of HSE06's gap. From the vacuum, the 4 functionals' (0/-1) levels span 0.38 eV, or 12% of HSE06's gap. From the vacuum, the 4 functionals' (-1/-2) levels span 0.33 eV, or 10% of HSE06's gap.", "states": [{"charge": 1, "method": "HSE06", "net_spin_μB": 1, "structure": "One Ni lies in the sheet's middle plane, in line with a site of S along the normal, with 2 S at 2.36 Å and 6 Ga at 2.50 Å.", "largest_moments_μB": ["Ni 0.71"], "Bader_charges_e": ["Ni +0.04"], "one_electron_levels_in_the_gap_eV": {"HSE06": ["0.04: up, filled, 59% on S, 33% on Ga, 9% on Ni", "3.11 (×3): up, empty, 56% on Ga, 39% on S, 5% on Ni", "2.17: down, empty, 44% on Ga, 34% on Ni, 23% on S"], "r²SCAN+rVV10 with spin–orbit coupling": ["0.15: filled", "1.10: empty", "2.66 (×3): empty", "2.69 (×2): empty"]}, "charge_correction_eV": 0.79, "nearest_atoms": ["Ni 0.00 0.00 0.00", "S 0.00 0.00 2.36", "S 0.00 0.00 -2.36", "Ga 1.85 1.07 1.29", "Ga 0.00 -2.14 1.29", "Ga 0.00 -2.14 -1.29", "Ga 1.85 1.07 -1.29", "Ga -1.85 1.07 1.29", "Ga -1.85 1.07 -1.29"]}, {"charge": 0, "method": "HSE06", "net_spin_μB": 0, "structure": "One Ni lies in the sheet's middle plane, in line with a site of S along the normal, with 2 S at 2.27 Å and 6 Ga at 2.50 Å.", "Bader_charges_e": ["Ni -0.15"], "one_electron_levels_in_the_gap_eV": {"HSE06": ["1.13: filled, 38% on Ga, 31% on Ni, 30% on S"], "r²SCAN+rVV10 with spin–orbit coupling": ["0.01 (×2): filled", "0.11 (×4): filled", "1.05 (×2): filled"]}, "nearest_atoms": ["Ni 0.00 0.00 0.00", "S 0.00 0.00 2.27", "S 0.00 0.00 -2.27", "Ga -1.88 1.08 1.24", "Ga -1.88 1.08 -1.24", "Ga 1.88 1.08 1.24", "Ga 1.88 1.08 -1.24", "Ga 0.00 -2.17 1.24", "Ga 0.00 -2.17 -1.24"], "next_states_found": [{"higher_by_eV": {"HSE06": 0.03}, "net_spin_μB": 0, "structure": "One Ni lies 0.24 Å from the sheet's middle plane, in line with a site of S along the normal, with 6 Ga at 2.32 (×3) and 2.43 (×3) Å and 1 S at 2.40 Å."}]}, {"charge": -1, "method": "HSE06", "net_spin_μB": 1, "structure": "One Ni lies 0.25 Å from the sheet's middle plane, in line with a site of S along the normal, with 6 Ga at 2.32 (×2), 2.38 and 2.42 (×3) Å and 1 S at 2.33 Å.", "largest_moments_μB": ["Ga 0.20", "S 0.11", "Ga 0.09", "S 0.08", "S 0.08", "Ni 0.06"], "Bader_charges_e": ["Ni -0.47"], "one_electron_levels_in_the_gap_eV": {"HSE06": ["0.17: up, filled, 51% on S, 29% on Ga, 19% on Ni", "0.30 (×2): up, filled, 45% on S, 30% on Ni, 24% on Ga", "2.40: up, filled, 53% on Ga, 39% on S, 8% on Ni", "0.27: down, filled, 49% on S, 30% on Ga, 21% on Ni", "0.33: down, filled, 44% on S, 30% on Ga, 26% on Ni", "0.46: down, filled, 44% on S, 37% on Ni, 19% on Ga", "3.16: down, empty, 54% on Ga, 40% on S, 5% on Ni"], "r²SCAN+rVV10 with spin–orbit coupling": ["0.02: filled", "0.31: filled", "0.38: filled", "0.42 (×2): filled", "0.48: filled", "0.57: filled", "2.18: filled", "2.66: empty"]}, "charge_correction_eV": 0.79, "nearest_atoms": ["Ni 0.00 0.00 -0.19", "Ga 0.05 -2.02 -1.32", "Ga 1.78 0.97 -1.32", "S -0.03 0.02 -2.52", "Ga -1.49 0.86 1.45", "Ga 0.04 -1.80 1.42", "Ga 1.58 0.87 1.42", "Ga -1.91 1.11 -1.17", "S 0.14 -0.08 3.05"], "next_states_found": [{"higher_by_eV": {"HSE06": 0.24}, "net_spin_μB": 1, "structure": "One Ni lies in the sheet's middle plane, in line with a site of S along the normal, with 2 S at 2.29 Å and 6 Ga at 2.45 (×2) and 2.53 (×4) Å."}]}, {"charge": -2, "method": "HSE06", "net_spin_μB": 0, "structure": "One Ni lies 0.28 Å from the sheet's middle plane, in line with a site of S along the normal, with 1 S at 2.31 Å and 6 Ga at 2.35 (×3), 2.45 (×2) and 2.60 Å. Of the host's atoms, these have drawn apart: Ga–S from 2.33 to 3.16 Å.", "Bader_charges_e": ["Ni -0.45"], "one_electron_levels_in_the_gap_eV": {"HSE06": ["0.09 (×2): filled, 62% on S, 36% on Ga", "0.44: filled, 45% on S, 30% on Ni, 25% on Ga", "0.59 (×2): filled, 40% on S, 38% on Ni, 22% on Ga", "2.12: filled, 54% on Ga, 37% on S, 9% on Ni"], "r²SCAN+rVV10 with spin–orbit coupling": ["0.08 (×4): filled", "0.12 (×4): filled", "0.62 (×2): filled", "0.70 (×2): filled", "0.81 (×2): filled", "1.97 (×2): filled"]}, "charge_correction_eV": 3.14, "nearest_atoms": ["Ni 0.00 0.00 -0.21", "S 0.14 -0.08 -2.52", "Ga -1.30 0.75 1.59", "Ga 1.87 0.87 -1.33", "Ga 0.18 -2.06 -1.33", "Ga 1.69 0.78 1.37", "Ga 0.17 -1.85 1.37", "Ga -2.18 1.26 -0.85", "S 0.38 -0.22 3.10"]}], "lowest_neutral_shapes_of_the_search": [{"method": "r²SCAN+rVV10, roughly, in the small cell", "above_the_lowest_eV": 0.0, "net_spin_μB": 0, "structure": "One Ni lies in the sheet's middle plane, in line with a site of S along the normal, with 2 S at 2.29 Å and 6 Ga at 2.48 Å."}, {"method": "r²SCAN+rVV10, roughly, in the small cell", "above_the_lowest_eV": 0.06, "net_spin_μB": 0, "structure": "One Ni lies 0.25 Å from the sheet's middle plane, in line with a site of S along the normal, with 6 Ga at 2.30 (×3) and 2.42 (×3) Å and 1 S at 2.38 Å."}, {"method": "r²SCAN+rVV10, roughly, in the small cell", "above_the_lowest_eV": 1.04, "net_spin_μB": 0, "structure": "One Ni lies in the sheet's middle plane, in a hollow, with 6 Ga at 2.37 Å."}, {"method": "r²SCAN+rVV10, roughly, in the small cell", "above_the_lowest_eV": 1.46, "net_spin_μB": 2, "structure": "One Ni lies in the sheet's middle plane, in line with a site of S along the normal, with 6 Ga at 2.37, 2.46 (×4) and 2.51 Å and 2 S at 2.38 and 2.57 Å."}], "run_times": ["r²SCAN+rVV10 single point in our DFT code (48 atoms): 14 s on 4 vCPUs (AMD EPYC).", "r²SCAN+rVV10 rough relaxations of the search, up to eight in turn, in our DFT code, 19 runs (49 atoms): 74 to 1,347 s each on 4 vCPUs (AMD EPYC 9755).", "relaxations with a learned potential, and not DFT (49 atoms): 9 s on one shared H100.", "r²SCAN+rVV10 single point in our DFT code, 7 runs (144 to 145 atoms): 38 to 216 s each on 16 vCPUs (AMD EPYC, AMD EPYC 9755).", "r²SCAN+rVV10 relaxation in our DFT code, 8 runs (145 atoms): 117 to 320 s each on 16 vCPUs (AMD EPYC 9755).", "HSE06 single point in our DFT code (144 atoms): 14 s on one H200.", "HSE06 relaxation in our DFT code, 11 runs (145 atoms): 13 to 26 s each on one H100.", "HSE06 search for a lower electronic state in our DFT code, 6 runs (145 atoms): 44 to 71 s each on one H100.", "r²SCAN+rVV10 search for a lower electronic state in our DFT code, 6 runs (145 atoms): 373 to 846 s each on 16 vCPUs (AMD EPYC 9755).", "screened hybrid single point in our DFT code (144 atoms): 35 s on one H200.", "screened hybrid single point with a search for a lower electronic state in our DFT code, 5 runs (145 atoms): 50 to 130 s each on one H100.", "rev-vdW-DF2 single point in our DFT code (144 atoms): 43 s on 16 vCPUs (AMD EPYC).", "rev-vdW-DF2 relaxation with a search for a lower electronic state in our DFT code, 5 runs (145 atoms): 104 to 370 s each on 16 vCPUs (AMD EPYC 9755, Intel Xeon 6975P-C).", "r²SCAN+rVV10 spin–orbit single point in our DFT code (144 atoms): 12 s on one H200.", "r²SCAN+rVV10 spin–orbit single point with a search for a lower electronic state in our DFT code, 5 runs (145 atoms): 20 to 40 s each on one H100."]}